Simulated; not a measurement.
{"formula": "Ca2Ti3O8", "space_group": "C2/m", "property": "point defect", "of": {"defect": "Ca on Ti's site", "site": ["Ti", "4h", 0, 0.2662, 0.5]}, "method": {"name": "r²SCAN supercell at one k-point, searched from several starting structures in PBEsol, corrected for its size, and set against HSE06's band edges", "program": "VASP 6.6.1, with our DFT code for the band edges and the permittivity, and pydefect 0.10.1 for the correction", "known_error": "This sort of defect wasn't checked systematically, but donors' levels deeper than 0.1 eV were 0.4 eV from measured ones on average, and anion vacancies' 0.6 eV, and localised holes were up to 0.8 eV too deep; formation energies were 0.5 eV off for Schottky and Frenkel pairs, nearly all in halides, and a like calculation of neutral oxygen vacancies was 0.8 eV off."}, "notes": ["Only the nearest neighbours are listed, so longer bonds may be left out. In such a compound of Ti, HSE06's gap may be too wide as well as too narrow, and the levels' depths err with it. The edges' error also passes into the formation energies of charged states, and of those with a shallow or localised carrier.", "The remaining notes are on the crystal's structure and ground state.", "In a wide-gap oxide of Ti, V, Nb, Ta, Mo or W, the gap in r²SCAN is typically 0 to 15% below the measured edge of absorption, by our tests."], "caution": "Some of these results are doubtful; see the notes after them.", "structure": {"cell": {"a": 11.134, "b": 6.07, "c": 5.05, "beta": 110.51}, "sites": [["Ca", "4i", 0.2747, 0, 0.8382], ["Ti", "2a", 0, 0, 0], ["Ti", "4h", 0, 0.2662, 0.5], ["O", "4i", 0.0994, 0, 0.4054], ["O", "4i", 0.3965, 0, 0.548], ["O", "8j", 0.1037, 0.2201, 0.8933]], "relaxed_in": "r²SCAN", "starting_structure": "a calculated one from the Materials Project"}, "values": {"host_band_gap_eV": 4.42, "stable_charges": [0, -1, -2], "further_charges_may_be_stable": true, "transition_levels": [{"charges": "0/-1", "above_valence_band_eV": null, "below_conduction_band_eV": null}, {"charges": "-1/-2", "above_valence_band_eV": 1.17, "below_conduction_band_eV": 3.25, "kind": "hole localised at the defect"}], "formation_energy_with_fermi_level_at_valence_band_top_eV": {"0": null, "-1": 5.59, "-2": 6.76}, "formation_energy_with_fermi_level_in_mid_gap_eV": 2.34, "growth_for_these_energies": {"favours_the_defect": "most", "chemical_potentials_from_elements_at_0_K_eV": {"Ca": -6.1, "Ti": -7.83}, "in_equilibrium_with": ["the phases into which the crystal would decompose, in its place", "O₂ gas at 1000 K and 1 bar", "solid CaTi₂O₅ (structure by analogy)", "solid CaTiO₃ from the Materials Project"]}, "opposite_growth": {"chemical_potentials_from_elements_at_0_K_eV": {"Ca": -2.98, "Ti": -1.58}, "in_equilibrium_with": ["the phases into which the crystal would decompose, in its place", "solid CaTi₂O₅ (structure by analogy)", "solid CaTiO₃ from the Materials Project", "solid Ti₄O₇ from the Materials Project"], "adds_to_formation_energy_eV": 3.13}, "unpaired_electrons": {"-1": 1, "-2": 0}, "capture_of_a_carrier": {"charge_before": -1, "captures": "electron", "zero_phonon_line_eV": 3.25, "relaxation_energy_eV": 1.45, "mean_phonon_energy_meV": 59, "huang_rhys_factor": 24.7, "classical_barrier_to_nonradiative_capture_eV": 0.56, "emission_peak_if_radiative_eV": 1.8, "emission_width_at_300_K_eV": 0.76}}, "ground_state": {"method": "r²SCAN", "program": "our DFT code", "energy_above_hull_meV_per_atom": 9, "magnetic_order": "none"}, "notes_on_the_results": {"notes": ["Charges from +2 to −2 were calculated, in a supercell of 78 atoms whose images lie 10.1 Å apart. There, at one mean-value k-point, away from Γ, VASP relaxed 15 defect structures with PBEsol, and then, with r²SCAN, the best at each charge that the defect held. A relaxation stops, often at its first step in the second functional, once it is predicted to gain under 4 meV more in the first or 8 meV in the second, and that gain is counted. One that runs out of steps may have up to 50 meV left. The size correction (after Kumagai and Oba) uses a static permittivity of 11 to 65 by axis. Of two sites it is on the one that is lowest at a charge of −2, by 0.60 eV in PBEsol. Its other charges were started only there, and on another site its levels may differ.", "Aligned by the mean electrostatic potential, HSE06's valence-band top lies 0.67 eV below r²SCAN's, and its conduction-band bottom 0.53 eV above r²SCAN's, whose gap is 3.22 eV with the supercell's settings. Unless it is said below, a deep level stays put while those edges move, so its depth changes by that edge's shift.", "The level (0/−1) isn't given: a further hole may well be held like the one before it, but this method can't show how deeply. At the level (−1/−2) the hole is localised on a pair of O that were 2.65 Å apart. Its energy is taken from the orbital that it empties, in the distorted cell with that orbital filled, since r²SCAN would spread it out, and moves with the valence-band top from r²SCAN to HSE06. It isn't known whether the defect can turn positive.", "At a charge of −2, it has 6 O at 2.22 to 2.33 Å, where Ti had 6 O at 1.90 to 2.11 Å. At a charge of −1 the defect has the localised hole. It is shared by two O, which close from 2.65 to 2.34 Å and hold 58% and 27% of its orbital.", "At a charge of 0 it or the atoms near it can rearrange, but the best such structure that was found misses being stable by 0.73 eV where it comes nearest: it has 6 O at 2.12 to 2.21 Å, where Ti had 6 O at 1.90 to 2.11 Å, and lies 0.3 Å off the site, and two O have formed a bond of 1.56 Å.", "These energies put the crystal 9 meV per atom above its competing phases of other formulas, which is within the functional's error, so it is taken as level with them, which narrows the chemical potentials' range or fixes them.", "At a charge of −1 the defect can capture an electron from the conduction-band bottom, which frees 3.25 eV. The atoms then move, by 2.7 amu^½ Å in mass-weighted distance, and give 1.45 eV to phonons, so the emission peaks at 1.80 eV. Of that relaxation, 0.37 eV is the correction for the cell's size, mostly for the ions' polarisation beyond it. The motion and its forces are only those within the cell. By the forces that set off that motion, the phonons' mean energy is 59 meV, and so the Huang–Rhys factor is 25. That makes the band 0.69 eV wide at half its height in the cold, and 0.76 eV at 300 K. The two states' parabolas cross 0.56 eV up, which is the classical barrier to capture without light. Any error in HSE06's gap passes into these energies. Stiff modes rule the phonons' mean energy, so the Huang–Rhys factor is a lower bound. The electron is taken from its band's edge, though by this method it first traps itself in this crystal, by 0.53 eV, which would lower the zero-phonon line by as much. In our tests in GaN, this method's emission peaks were 0.15 to 0.9 eV too low.", "These further numbers aren't settled. A state at a charge of +1 isn't counted, since this method can't put a further, loosely held hole on the same footing as the trapped first one. If it is counted, then by r²SCAN's own states, at +2, +1, 0, −1 and −2, without the trapped one, the metastable (0/−1) lies 0.37 eV above the valence-band top, and (+1/−2) lies 0.63 eV above the valence-band top. A carrier in a wide orbital is counted from its band edge there, and moves with it from r²SCAN to HSE06. The energy of so spread a hole depends on the cell. At its one k-point, the perfect crystal's highest filled level lies 0.15 eV below the valence-band top.", "By this method a hole also traps itself in the perfect crystal, by 0.71 eV, so no more than the rest of its depth binds it to the defect.", "These numbers aren't settled, and are only for information. With the Fermi level at the valence-band top, the formation energy came out at 5.57 eV or less at a charge of 0. A bound isn't a run's energy, but that of the next charge with a weakly bound carrier added.", "O₂ is taken as no richer than at 1000 K and 1 bar, and all else is at 0 K. With the Fermi level less than 1.04 eV below the conduction-band bottom its energy is below zero, so it would form until it had pushed the Fermi level back."]}, "run_times": {"this_property": ["Our DFT code, r²SCAN single point (13 atoms, 60 k-points): 7 s on 4 vCPUs (Intel Xeon 6975P-C).", "Our DFT code, HSE06 single point with band energies (13 atoms, 32 k-points, bands at 7 k-points): 51 s on 16 vCPUs (AMD EPYC).", "Our DFT code, r²SCAN single point with band energies (13 atoms, 135 k-points, bands at 4 k-points): 11 s on 4 vCPUs (AMD EPYC).", "Our DFT code, r²SCAN DFPT Γ-point phonons, permittivity and Born charges with their ground state (13 atoms, 60 k-points, further k-points of its own for the field's response): 38 s on 4 vCPUs (AMD EPYC 9R45).", "pydefect, finite-size charge corrections, 21 runs: 2 to 6 s each on 4 vCPUs (AMD EPYC), summing to 59 s.", "Its runs, timed or not, include those on the perfect crystal, and any on an element, but not those behind its hull of competing phases."]}}